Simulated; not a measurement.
{"formula": "BaZrF6", "space_group": "P2_1/c", "property": "lattice thermal conductivity", "of": {"temperature_K": 600}, "method": {"name": "the phonons' Boltzmann equation with three-phonon, four-phonon and isotope scattering, and wave-like tunnelling between branches, on forces from r²SCAN", "program": "The DFT code, phono3py 4.13 and FourPhonon 1.3, with our own scripts for the force constants", "known_error": "In our tests near 300 K, some in PBEsol, crystals that were too anharmonic for this method or had imaginary modes came out at 0.3 to 4 times the measured value."}, "notes": ["An element's sites are numbered in the order in which the structure lists them.", "Wavevectors q are in the reciprocal axes of the conventional cell.", "The remaining notes are on the crystal's structure and ground state.", "The gap of a halide in r²SCAN is typically 25 to 35% too narrow, by our tests."], "caution": "Some of these results are doubtful; see the notes after them.", "structure": {"cell": {"a": 6.527, "b": 9.502, "c": 9.199, "beta": 127.25}, "sites": [["Ba", "4e", 0.0892, 0.181, 0.3618], ["Zr", "4e", 0.3802, 0.5362, 0.6355], ["F", "4e", 0.0485, 0.0316, 0.8855], ["F", "4e", 0.1803, 0.719, 0.5302], ["F", "4e", 0.228, 0.04, 0.6777], ["F", "4e", 0.3371, 0.1551, 0.2106], ["F", "4e", 0.426, 0.6041, 0.8595], ["F", "4e", 0.483, 0.6234, 0.4707]], "relaxed_in": "r²SCAN", "starting_structure": "a measured one from the Crystallography Open Database"}, "values": {"conductivity_W_per_m_K": null}, "ground_state": {"method": "r²SCAN", "program": "dft", "energy_above_hull_meV_per_atom": 0, "magnetic_order": "none"}, "notes_on_the_results": {"notes": ["The conductivity isn't settled, since at 600 K the calculated widths of its phonons are on average 11.7% of their frequencies, and we trust this perturbation theory only up to 8%. The fitted force constants give no imaginary phonon.", "The solution itself came to 0.85 W/(m K), as a mean over directions. That and the figures below may be far off, and count as no values. In our tests, crystals that were too anharmonic mostly came out at 0.4 to 0.9 times their measured conductivities, but CuI at 4 times. The force constants were fitted to the forces in 70 randomly displaced supercells, with Born charges found by perturbation theory with r²SCAN.", "By direction, the solution came to 0.95 W/(m K) along a, 0.70 along b and 0.96 along c, and its principal values are 0.70, 0.86 and 0.98. The lowest lies along b.", "The heat capacity is 2.80 MJ/(m³ K). In displacements as large as classical thermal motion's, the cubic forces are 24% of the harmonic ones. The strongest bonds set that figure, which says little of a loosely held atom. Over all the modes, most of which carry little heat, the phonons' widths are on average 11.7% of their frequencies. Four-phonon collisions make 20% of the scattering of those that carry the heat.", "Half of the heat is carried by phonons below 43 cm⁻¹, and nine tenths below 409, in a spectrum that reaches 583. Half is carried by free paths of over 2.3 nm, in modes that hold 0.79% of the heat capacity. Half is carried by phonons that are faster than 1.9 km/s, and half by those that live longer than 1.4 ps. These medians follow whichever modes still carry the heat, so more scattering can raise them.", "By frequency, in steps of 100 cm⁻¹ from zero, the shares of the heat are 76, 8, 4, 3, 4 and 6%. By branch, counted from the lowest at each wavevector, the first 6 carry 15, 22, 12, 14, 3 and 1%, and the other 90 together 32%.", "These are the 8 modes with the largest shares of the heat on this mesh of 175 wavevectors, each with its number of equivalent wavevectors, its frequency, speed and lifetime, and their joint share: branch 4 at q = (1/7, 0, −1/5), ×2, 35 cm⁻¹, 4.1 km/s, 4.1 ps, 4.3%; branch 3 at q = (0, 1/5, 0), ×2, 24 cm⁻¹, 3.4 km/s, 6.2 ps, 3.8%; branch 2 at q = (0, 1/5, 0), ×2, 16 cm⁻¹, 2.3 km/s, 11 ps, 3.1%; branch 2 at q = (0, 0, 1/5), ×2, 22 cm⁻¹, 2.6 km/s, 6.5 ps, 2.9%; branch 2 at q = (0, 1/5, 1/5), ×4, 27 cm⁻¹, 2.4 km/s, 4.2 ps, 2.5%; branch 4 at q = (1/7, 1/5, −1/5), ×4, 43 cm⁻¹, 3.2 km/s, 2.2 ps, 2.4%; branch 2 at q = (1/7, 0, −1/5), ×2, 18 cm⁻¹, 2.1 km/s, 8.6 ps, 2.3%; branch 2 at q = (1/7, 1/5, −1/5), ×4, 21 cm⁻¹, 2.1 km/s, 4.5 ps, 2.0%. The modes nearest Γ also stand for the longer waves that the mesh misses, so their shares, and those of the lowest frequencies, depend on the mesh. The four-phonon rates are sampled at random, so the lifetime and share of a mode that is scattered mostly that way can be far off.", "It would be 10% higher without four-phonon scattering, the same with one isotope of each element, and the same by relaxation times. Tunnelling between modes gives 63% of it, or 0.54 W/(m K), which is left out of the shares of the heat above. Our own correction for the longest sound waves, which phono3py's mesh samples poorly, gives 6% of the conductivity. In grains of 100 nm, whose walls scatter every phonon, it is 0.83 W/(m K), or 98% as much. Of the heat in those grains, tunnelling aside, half is carried below 43 cm⁻¹ and nine tenths below 448, and the lowest three branches carry 47%. With the bulk crystal's tunnelling, the conductivity within such a grain is 0.93 W/(m K) along a, 0.68 along b and 0.94 along c. Tunnelling isn't calculated again for the mean values without four-phonon scattering, with one isotope of each element and in grains, but is held at 0.54 W/(m K).", "By the fitted force constants, the lowest optical mode at Γ is 33 cm⁻¹, with 46% of its kinetic energy on Ba, 30% on F (14% on F5) and 24% on Zr; and the lowest mode of the waves that double the cell, at q = (0, 1/2, 0), is 28 cm⁻¹, with 44% of its kinetic energy on Ba, 30% on F and 26% on Zr. Under 40 cm⁻¹ the fit can be off by tens of cm⁻¹, and can hide a weak instability.", "At 600 K its phonons are strongly damped. Heat then also shifts their frequencies, which is left out, and can change the value by a third or more.", "A separate calculation of its harmonic spectrum, by frozen waves, found no imaginary mode at its own wavevectors."]}, "run_times": {"this_property": ["Drawing of randomly displaced supercells: 3 s on 4 vCPUs (AMD EPYC).", "r²SCAN single point, 74 runs: from 8 s (96 atoms, 2 k-points) to 51 s (160 atoms, 4 k-points) on 16 vCPUs, summing to 27 min.", "r²SCAN DFPT permittivity and Born charges with their ground state (32 atoms, 24 k-points, further k-points of its own for the field's response): 25 s on 16 vCPUs (AMD EPYC).", "phono3py and FourPhonon, phonon Boltzmann transport with three-phonon scattering and randomly sampled four-phonon processes, after a fit of force constants to given forces (32 atoms, 175 three-phonon q-points): 10 min on 16 vCPUs (Intel Xeon).", "Together these used 10 vCPU-hours."]}}